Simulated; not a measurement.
{"formula": "Ca3Sc2Ge3O12", "space_group": "Ia-3d", "property": "shifts of the vibrations at Γ with pressure", "method": {"name": "harmonic modes at Γ, from force constants by perturbation theory in r²SCAN, in cells with 2% less and more volume, with the shape and atoms relaxed", "program": "The DFT code, with our own scripts for the modes and their slopes", "known_error": "In our tests on 14 insulators without moments, half of 62 measured slopes, all under 10 cm⁻¹ per GPa, were met within 0.4, and nine in ten within 1.1."}, "notes": ["A Grüneisen parameter is −d ln ν/d ln V, and a slope is that times the frequency over the bulk modulus, both at zero pressure and 0 K.", "In our tests, two codes' Grüneisen parameters differed by up to 0.15 for lines above 170 cm⁻¹, and mostly by up to 0.4 for those from 90 to 150, and none under 90 was compared. For a line near 90 cm⁻¹ that pressure softens fast, they were −5.9 and −4.4.", "Polar modes are taken at their transverse frequencies.", "The remaining notes are on the crystal's structure and ground state.", "The gap in r²SCAN is typically 20 to 30% too narrow, by our tests."], "structure": {"cell": {"a": 12.511}, "sites": [["Ca", "24c", 0.125, 0, 0.25], ["Sc", "16a", 0, 0, 0], ["Ge", "24d", 0.375, 0, 0.25], ["O", "96h", 0.0349, 0.0528, 0.6552]], "relaxed_in": "r²SCAN", "starting_structure": "a measured one from the Crystallography Open Database"}, "values": {"highest_mode_slope_cm-1_per_GPa": 4.8, "highest_mode_gruneisen_parameter": 0.76, "least_gruneisen_parameter_of_modes_from_50_cm-1": 0.45, "modes": [{"frequency_cm-1": 105, "symmetry": "T1u", "allowed_in": "infrared", "gruneisen_parameter": 2.0, "slope_cm-1_per_GPa": 1.6, "kinetic_energy_and_motion": "Ge 43%, O 23%, Sc 22%; shifts GeO₄ groups"}, {"frequency_cm-1": 120, "symmetry": "T2u", "allowed_in": "neither Raman nor infrared", "gruneisen_parameter": 1.0, "slope_cm-1_per_GPa": 0.9, "kinetic_energy_and_motion": "Ge 31%, Ca 27%, Sc 25%"}, {"frequency_cm-1": 123, "symmetry": "T1u", "allowed_in": "infrared", "gruneisen_parameter": 2.0, "slope_cm-1_per_GPa": 1.9, "kinetic_energy_and_motion": "Ca 50%, O 26%"}, {"frequency_cm-1": 139, "symmetry": "Eg", "allowed_in": "Raman", "gruneisen_parameter": 0.7, "slope_cm-1_per_GPa": 0.8, "kinetic_energy_and_motion": "Ge 47%, O 26%, Ca 26%; shifts GeO₄ groups"}, {"frequency_cm-1": 142, "symmetry": "A2u", "allowed_in": "neither Raman nor infrared", "gruneisen_parameter": 1.2, "slope_cm-1_per_GPa": 1.3, "kinetic_energy_and_motion": "O 56%, Sc 29%, Ca 15%"}, {"frequency_cm-1": 145, "symmetry": "T2u", "allowed_in": "neither Raman nor infrared", "gruneisen_parameter": 2.0, "slope_cm-1_per_GPa": 2.2, "kinetic_energy_and_motion": "Ca 35%, Sc 26%, Ge 25%"}, {"frequency_cm-1": 148, "symmetry": "Eu", "allowed_in": "neither Raman nor infrared", "gruneisen_parameter": 0.8, "slope_cm-1_per_GPa": 0.9, "kinetic_energy_and_motion": "Ge 48%, O 29%, Sc 21%; shifts GeO₄ groups"}, {"frequency_cm-1": 149, "symmetry": "A2g", "allowed_in": "neither Raman nor infrared", "gruneisen_parameter": 0.5, "slope_cm-1_per_GPa": 0.6, "kinetic_energy_and_motion": "Ge 41%, Ca 30%, O 28%; shifts GeO₄ groups"}, {"frequency_cm-1": 150, "symmetry": "T2g", "allowed_in": "Raman", "gruneisen_parameter": 2.3, "slope_cm-1_per_GPa": 2.6, "kinetic_energy_and_motion": "Ca 44%, Ge 36%, O 20%"}, {"frequency_cm-1": 151, "symmetry": "T1u", "allowed_in": "infrared", "gruneisen_parameter": 1.0, "slope_cm-1_per_GPa": 1.2, "kinetic_energy_and_motion": "Ge 49%, O 30%, Ca 17%; shifts GeO₄ groups"}, {"frequency_cm-1": 153, "symmetry": "T2u", "allowed_in": "neither Raman nor infrared", "gruneisen_parameter": 1.3, "slope_cm-1_per_GPa": 1.6, "kinetic_energy_and_motion": "Ge 42%, Ca 35%, O 15%"}, {"frequency_cm-1": 153, "symmetry": "T1g", "allowed_in": "neither Raman nor infrared", "gruneisen_parameter": 1.7, "slope_cm-1_per_GPa": 2.0, "kinetic_energy_and_motion": "Ca 48%, Ge 36%, O 16%"}, {"frequency_cm-1": 161, "symmetry": "T1g", "allowed_in": "neither Raman nor infrared", "gruneisen_parameter": 1.5, "slope_cm-1_per_GPa": 1.8, "kinetic_energy_and_motion": "Ca 63%, O 20%, Ge 17%"}, {"frequency_cm-1": 169, "symmetry": "T2g", "allowed_in": "Raman", "gruneisen_parameter": 2.9, "slope_cm-1_per_GPa": 3.7, "kinetic_energy_and_motion": "Ge 45%, O 40%, Ca 15%; shifts GeO₄ groups"}, {"frequency_cm-1": 172, "symmetry": "T1u", "allowed_in": "infrared", "gruneisen_parameter": 1.79, "slope_cm-1_per_GPa": 2.4, "kinetic_energy_and_motion": "Ca 71%, Ge 20%"}, {"frequency_cm-1": 175, "symmetry": "T2g", "allowed_in": "Raman", "gruneisen_parameter": 2.17, "slope_cm-1_per_GPa": 2.9, "kinetic_energy_and_motion": "Ge 38%, Ca 38%, O 24%"}, {"frequency_cm-1": 180, "symmetry": "T1g", "allowed_in": "neither Raman nor infrared", "gruneisen_parameter": 1.77, "slope_cm-1_per_GPa": 2.4, "kinetic_energy_and_motion": "Ca 51%, Ge 33%, O 16%"}, {"frequency_cm-1": 191, "symmetry": "T2u", "allowed_in": "neither Raman nor infrared", "gruneisen_parameter": 0.45, "slope_cm-1_per_GPa": 0.7, "kinetic_energy_and_motion": "Ca 40%, Ge 31%, O 15%"}, {"frequency_cm-1": 195, "symmetry": "T1g", "allowed_in": "neither Raman nor infrared", "gruneisen_parameter": 2.25, "slope_cm-1_per_GPa": 3.3, "kinetic_energy_and_motion": "Ge 51%, O 27%, Ca 22%; shifts GeO₄ groups"}, {"frequency_cm-1": 218, "symmetry": "T2g", "allowed_in": "Raman", "gruneisen_parameter": 1.44, "slope_cm-1_per_GPa": 2.4, "kinetic_energy_and_motion": "Ge 38%, Ca 37%, O 25%; shifts GeO₄ groups"}, {"frequency_cm-1": 218, "symmetry": "T1u", "allowed_in": "infrared", "gruneisen_parameter": 1.42, "slope_cm-1_per_GPa": 2.4, "kinetic_energy_and_motion": "Ca 35%, Sc 32%, O 21%"}, {"frequency_cm-1": 222, "symmetry": "A1u", "allowed_in": "neither Raman nor infrared", "gruneisen_parameter": 0.76, "slope_cm-1_per_GPa": 1.3, "kinetic_energy_and_motion": "Ge 73%, O 25%; shifts GeO₄ groups"}, {"frequency_cm-1": 222, "symmetry": "Eu", "allowed_in": "neither Raman nor infrared", "gruneisen_parameter": 1.08, "slope_cm-1_per_GPa": 1.8, "kinetic_energy_and_motion": "Ca 45%, Sc 38%"}, {"frequency_cm-1": 226, "symmetry": "T2g", "allowed_in": "Raman", "gruneisen_parameter": 1.0, "slope_cm-1_per_GPa": 1.7, "kinetic_energy_and_motion": "Ca 49%, Ge 39%"}, {"frequency_cm-1": 228, "symmetry": "T2u", "allowed_in": "neither Raman nor infrared", "gruneisen_parameter": 2.17, "slope_cm-1_per_GPa": 3.8, "kinetic_energy_and_motion": "O 66%, Sc 18%; turns GeO₄ groups"}, {"frequency_cm-1": 236, "symmetry": "A1u", "allowed_in": "neither Raman nor infrared", "gruneisen_parameter": 1.06, "slope_cm-1_per_GPa": 1.9, "kinetic_energy_and_motion": "Sc 70%, O 30%"}, {"frequency_cm-1": 249, "symmetry": "T2u", "allowed_in": "neither Raman nor infrared", "gruneisen_parameter": 1.14, "slope_cm-1_per_GPa": 2.2, "kinetic_energy_and_motion": "O 49%, Sc 46%"}, {"frequency_cm-1": 250, "symmetry": "A2u", "allowed_in": "neither Raman nor infrared", "gruneisen_parameter": 1.32, "slope_cm-1_per_GPa": 2.5, "kinetic_energy_and_motion": "Ca 65%, O 34%"}, {"frequency_cm-1": 253, "symmetry": "Eu", "allowed_in": "neither Raman nor infrared", "gruneisen_parameter": 1.03, "slope_cm-1_per_GPa": 2.0, "kinetic_energy_and_motion": "O 46%, Sc 38%"}, {"frequency_cm-1": 256, "symmetry": "T1u", "allowed_in": "infrared", "gruneisen_parameter": 1.4, "slope_cm-1_per_GPa": 2.8, "kinetic_energy_and_motion": "Ca 36%, O 35%, Sc 26%"}, {"frequency_cm-1": 262, "symmetry": "T1g", "allowed_in": "neither Raman nor infrared", "gruneisen_parameter": 1.3, "slope_cm-1_per_GPa": 2.6, "kinetic_energy_and_motion": "Ca 65%, O 31%"}, {"frequency_cm-1": 268, "symmetry": "T2g", "allowed_in": "Raman", "gruneisen_parameter": 1.2, "slope_cm-1_per_GPa": 2.5, "kinetic_energy_and_motion": "O 80%"}, {"frequency_cm-1": 270, "symmetry": "T1g", "allowed_in": "neither Raman nor infrared", "gruneisen_parameter": 1.09, "slope_cm-1_per_GPa": 2.2, "kinetic_energy_and_motion": "O 69%, Ca 25%; turns GeO₄ groups"}, {"frequency_cm-1": 272, "symmetry": "T1u", "allowed_in": "infrared", "gruneisen_parameter": 0.79, "slope_cm-1_per_GPa": 1.6, "kinetic_energy_and_motion": "O 82%"}, {"frequency_cm-1": 274, "symmetry": "T2u", "allowed_in": "neither Raman nor infrared", "gruneisen_parameter": 2.11, "slope_cm-1_per_GPa": 4.4, "kinetic_energy_and_motion": "O 47%, Ca 28%, Sc 17%"}, {"frequency_cm-1": 281, "symmetry": "T1u", "allowed_in": "infrared", "gruneisen_parameter": 1.16, "slope_cm-1_per_GPa": 2.5, "kinetic_energy_and_motion": "O 59%, Sc 31%"}, {"frequency_cm-1": 286, "symmetry": "A2g", "allowed_in": "neither Raman nor infrared", "gruneisen_parameter": 1.92, "slope_cm-1_per_GPa": 4.2, "kinetic_energy_and_motion": "Ca 65%, O 25%"}, {"frequency_cm-1": 290, "symmetry": "T1g", "allowed_in": "neither Raman nor infrared", "gruneisen_parameter": 1.06, "slope_cm-1_per_GPa": 2.4, "kinetic_energy_and_motion": "O 87%; turns GeO₄ groups"}, {"frequency_cm-1": 291, "symmetry": "Eg", "allowed_in": "Raman", "gruneisen_parameter": 1.98, "slope_cm-1_per_GPa": 4.4, "kinetic_energy_and_motion": "Ca 61%, O 29%"}, {"frequency_cm-1": 298, "symmetry": "T1u", "allowed_in": "infrared", "gruneisen_parameter": 0.94, "slope_cm-1_per_GPa": 2.1, "kinetic_energy_and_motion": "O 40%, Sc 39%"}, {"frequency_cm-1": 300, "symmetry": "Eu", "allowed_in": "neither Raman nor infrared", "gruneisen_parameter": 0.64, "slope_cm-1_per_GPa": 1.5, "kinetic_energy_and_motion": "O 38%, Ca 32%, Sc 28%"}, {"frequency_cm-1": 301, "symmetry": "Eg", "allowed_in": "Raman", "gruneisen_parameter": 1.58, "slope_cm-1_per_GPa": 3.6, "kinetic_energy_and_motion": "O 94%; turns GeO₄ groups"}, {"frequency_cm-1": 313, "symmetry": "T2u", "allowed_in": "neither Raman nor infrared", "gruneisen_parameter": 1.21, "slope_cm-1_per_GPa": 2.9, "kinetic_energy_and_motion": "O 78%"}, {"frequency_cm-1": 316, "symmetry": "T1g", "allowed_in": "neither Raman nor infrared", "gruneisen_parameter": 1.32, "slope_cm-1_per_GPa": 3.2, "kinetic_energy_and_motion": "O 90%; turns GeO₄ groups"}, {"frequency_cm-1": 317, "symmetry": "Eu", "allowed_in": "neither Raman nor infrared", "gruneisen_parameter": 1.21, "slope_cm-1_per_GPa": 2.9, "kinetic_energy_and_motion": "O 79%, Sc 18%; bends GeO₄ groups"}, {"frequency_cm-1": 326, "symmetry": "T1u", "allowed_in": "infrared", "gruneisen_parameter": 1.18, "slope_cm-1_per_GPa": 3.0, "kinetic_energy_and_motion": "Sc 37%, Ca 30%, O 27%"}, {"frequency_cm-1": 330, "symmetry": "Eg", "allowed_in": "Raman", "gruneisen_parameter": 1.05, "slope_cm-1_per_GPa": 2.7, "kinetic_energy_and_motion": "O 94%; bends GeO₄ groups"}, {"frequency_cm-1": 333, "symmetry": "T2g", "allowed_in": "Raman", "gruneisen_parameter": 1.35, "slope_cm-1_per_GPa": 3.4, "kinetic_energy_and_motion": "O 94%; turns GeO₄ groups"}, {"frequency_cm-1": 338, "symmetry": "A1g", "allowed_in": "Raman", "gruneisen_parameter": 1.67, "slope_cm-1_per_GPa": 4.3, "kinetic_energy_and_motion": "O 100%; turns GeO₄ groups"}, {"frequency_cm-1": 340, "symmetry": "T2u", "allowed_in": "neither Raman nor infrared", "gruneisen_parameter": 1.26, "slope_cm-1_per_GPa": 3.3, "kinetic_energy_and_motion": "O 55%, Sc 40%"}, {"frequency_cm-1": 342, "symmetry": "A2u", "allowed_in": "neither Raman nor infrared", "gruneisen_parameter": 1.17, "slope_cm-1_per_GPa": 3.1, "kinetic_energy_and_motion": "O 69%, Ca 17%; bends GeO₄ groups"}, {"frequency_cm-1": 348, "symmetry": "A2g", "allowed_in": "neither Raman nor infrared", "gruneisen_parameter": 0.53, "slope_cm-1_per_GPa": 1.4, "kinetic_energy_and_motion": "O 77%, Ge 18%; bends GeO₄ groups"}, {"frequency_cm-1": 365, "symmetry": "T1u", "allowed_in": "infrared", "gruneisen_parameter": 1.11, "slope_cm-1_per_GPa": 3.1, "kinetic_energy_and_motion": "O 89%; bends GeO₄ groups"}, {"frequency_cm-1": 374, "symmetry": "A1u", "allowed_in": "neither Raman nor infrared", "gruneisen_parameter": 1.37, "slope_cm-1_per_GPa": 3.9, "kinetic_energy_and_motion": "O 91%; bends GeO₄ groups"}, {"frequency_cm-1": 376, "symmetry": "T2g", "allowed_in": "Raman", "gruneisen_parameter": 0.82, "slope_cm-1_per_GPa": 2.4, "kinetic_energy_and_motion": "O 78%, Ge 22%; bends GeO₄ groups"}, {"frequency_cm-1": 376, "symmetry": "T2u", "allowed_in": "neither Raman nor infrared", "gruneisen_parameter": 1.29, "slope_cm-1_per_GPa": 3.7, "kinetic_energy_and_motion": "Sc 50%, O 43%; stretches Sc–O"}, {"frequency_cm-1": 377, "symmetry": "A2u", "allowed_in": "neither Raman nor infrared", "gruneisen_parameter": 0.94, "slope_cm-1_per_GPa": 2.7, "kinetic_energy_and_motion": "Sc 55%, O 43%; stretches Sc–O"}, {"frequency_cm-1": 378, "symmetry": "T1g", "allowed_in": "neither Raman nor infrared", "gruneisen_parameter": 1.16, "slope_cm-1_per_GPa": 3.3, "kinetic_energy_and_motion": "O 89%"}, {"frequency_cm-1": 387, "symmetry": "Eu", "allowed_in": "neither Raman nor infrared", "gruneisen_parameter": 1.37, "slope_cm-1_per_GPa": 4.0, "kinetic_energy_and_motion": "O 60%, Sc 30%; stretches Sc–O"}, {"frequency_cm-1": 389, "symmetry": "T1u", "allowed_in": "infrared", "gruneisen_parameter": 1.34, "slope_cm-1_per_GPa": 4.0, "kinetic_energy_and_motion": "O 59%, Sc 29%; stretches Sc–O"}, {"frequency_cm-1": 397, "symmetry": "T1g", "allowed_in": "neither Raman nor infrared", "gruneisen_parameter": 0.97, "slope_cm-1_per_GPa": 3.0, "kinetic_energy_and_motion": "O 96%; bends GeO₄ groups"}, {"frequency_cm-1": 402, "symmetry": "T2g", "allowed_in": "Raman", "gruneisen_parameter": 1.05, "slope_cm-1_per_GPa": 3.2, "kinetic_energy_and_motion": "O 93%; bends GeO₄ groups"}, {"frequency_cm-1": 414, "symmetry": "T2u", "allowed_in": "neither Raman nor infrared", "gruneisen_parameter": 0.74, "slope_cm-1_per_GPa": 2.3, "kinetic_energy_and_motion": "O 92%; bends GeO₄ groups"}, {"frequency_cm-1": 422, "symmetry": "T1u", "allowed_in": "infrared", "gruneisen_parameter": 1.13, "slope_cm-1_per_GPa": 3.6, "kinetic_energy_and_motion": "O 52%, Sc 32%; bends GeO₄ groups"}, {"frequency_cm-1": 426, "symmetry": "Eg", "allowed_in": "Raman", "gruneisen_parameter": 0.63, "slope_cm-1_per_GPa": 2.0, "kinetic_energy_and_motion": "O 89%; bends GeO₄ groups"}, {"frequency_cm-1": 434, "symmetry": "A2g", "allowed_in": "neither Raman nor infrared", "gruneisen_parameter": 0.84, "slope_cm-1_per_GPa": 2.8, "kinetic_energy_and_motion": "O 84%, Ge 16%; bends GeO₄ groups"}, {"frequency_cm-1": 435, "symmetry": "Eu", "allowed_in": "neither Raman nor infrared", "gruneisen_parameter": 1.04, "slope_cm-1_per_GPa": 3.5, "kinetic_energy_and_motion": "O 92%; bends GeO₄ groups"}, {"frequency_cm-1": 467, "symmetry": "Eg", "allowed_in": "Raman", "gruneisen_parameter": 0.74, "slope_cm-1_per_GPa": 2.7, "kinetic_energy_and_motion": "O 85%; bends GeO₄ groups"}, {"frequency_cm-1": 472, "symmetry": "T1g", "allowed_in": "neither Raman nor infrared", "gruneisen_parameter": 0.9, "slope_cm-1_per_GPa": 3.2, "kinetic_energy_and_motion": "O 88%; bends GeO₄ groups"}, {"frequency_cm-1": 473, "symmetry": "A1g", "allowed_in": "Raman", "gruneisen_parameter": 0.91, "slope_cm-1_per_GPa": 3.3, "kinetic_energy_and_motion": "O 100%"}, {"frequency_cm-1": 478, "symmetry": "T2u", "allowed_in": "neither Raman nor infrared", "gruneisen_parameter": 0.94, "slope_cm-1_per_GPa": 3.4, "kinetic_energy_and_motion": "O 72%, Sc 17%; bends GeO₄ groups"}, {"frequency_cm-1": 479, "symmetry": "T2g", "allowed_in": "Raman", "gruneisen_parameter": 0.96, "slope_cm-1_per_GPa": 3.5, "kinetic_energy_and_motion": "O 94%; bends GeO₄ groups"}, {"frequency_cm-1": 481, "symmetry": "T1u", "allowed_in": "infrared", "gruneisen_parameter": 0.83, "slope_cm-1_per_GPa": 3.1, "kinetic_energy_and_motion": "O 67%, Ge 18%; bends GeO₄ groups"}, {"frequency_cm-1": 493, "symmetry": "T2u", "allowed_in": "neither Raman nor infrared", "gruneisen_parameter": 1.05, "slope_cm-1_per_GPa": 3.9, "kinetic_energy_and_motion": "O 74%, Sc 21%; bends GeO₄ groups"}, {"frequency_cm-1": 493, "symmetry": "Eu", "allowed_in": "neither Raman nor infrared", "gruneisen_parameter": 0.74, "slope_cm-1_per_GPa": 2.8, "kinetic_energy_and_motion": "O 64%, Sc 18%; bends GeO₄ groups"}, {"frequency_cm-1": 501, "symmetry": "T2g", "allowed_in": "Raman", "gruneisen_parameter": 0.76, "slope_cm-1_per_GPa": 2.9, "kinetic_energy_and_motion": "O 86%; bends GeO₄ groups"}, {"frequency_cm-1": 547, "symmetry": "A1u", "allowed_in": "neither Raman nor infrared", "gruneisen_parameter": 0.91, "slope_cm-1_per_GPa": 3.8, "kinetic_energy_and_motion": "O 73%, Sc 19%; bends GeO₄ groups"}, {"frequency_cm-1": 660, "symmetry": "T1u", "allowed_in": "infrared", "gruneisen_parameter": 1.1, "slope_cm-1_per_GPa": 5.5, "kinetic_energy_and_motion": "O 84%, Ge 16%; stretches Ge–O antisymmetrically"}, {"frequency_cm-1": 669, "symmetry": "T2u", "allowed_in": "neither Raman nor infrared", "gruneisen_parameter": 1.08, "slope_cm-1_per_GPa": 5.5, "kinetic_energy_and_motion": "O 83%, Ge 17%; stretches Ge–O antisymmetrically"}, {"frequency_cm-1": 678, "symmetry": "T1g", "allowed_in": "neither Raman nor infrared", "gruneisen_parameter": 1.08, "slope_cm-1_per_GPa": 5.6, "kinetic_energy_and_motion": "O 85%; stretches Ge–O antisymmetrically"}, {"frequency_cm-1": 683, "symmetry": "T1u", "allowed_in": "infrared", "gruneisen_parameter": 1.05, "slope_cm-1_per_GPa": 5.5, "kinetic_energy_and_motion": "O 85%, Ge 15%; stretches Ge–O antisymmetrically"}, {"frequency_cm-1": 685, "symmetry": "T2g", "allowed_in": "Raman", "gruneisen_parameter": 1.08, "slope_cm-1_per_GPa": 5.7, "kinetic_energy_and_motion": "O 85%; stretches Ge–O antisymmetrically"}, {"frequency_cm-1": 706, "symmetry": "T2g", "allowed_in": "Raman", "gruneisen_parameter": 0.99, "slope_cm-1_per_GPa": 5.3, "kinetic_energy_and_motion": "O 84%, Ge 16%; stretches Ge–O antisymmetrically"}, {"frequency_cm-1": 707, "symmetry": "Eu", "allowed_in": "neither Raman nor infrared", "gruneisen_parameter": 0.95, "slope_cm-1_per_GPa": 5.1, "kinetic_energy_and_motion": "O 82%, Ge 18%; stretches Ge–O antisymmetrically"}, {"frequency_cm-1": 708, "symmetry": "T2u", "allowed_in": "neither Raman nor infrared", "gruneisen_parameter": 0.98, "slope_cm-1_per_GPa": 5.3, "kinetic_energy_and_motion": "O 84%; stretches Ge–O antisymmetrically"}, {"frequency_cm-1": 727, "symmetry": "T1u", "allowed_in": "infrared", "gruneisen_parameter": 0.92, "slope_cm-1_per_GPa": 5.1, "kinetic_energy_and_motion": "O 83%, Ge 16%; stretches Ge–O antisymmetrically"}, {"frequency_cm-1": 728, "symmetry": "Eg", "allowed_in": "Raman", "gruneisen_parameter": 0.95, "slope_cm-1_per_GPa": 5.3, "kinetic_energy_and_motion": "O 83%, Ge 17%; stretches Ge–O antisymmetrically"}, {"frequency_cm-1": 758, "symmetry": "T1g", "allowed_in": "neither Raman nor infrared", "gruneisen_parameter": 0.85, "slope_cm-1_per_GPa": 4.9, "kinetic_energy_and_motion": "O 89%; stretches Ge–O"}, {"frequency_cm-1": 768, "symmetry": "Eg", "allowed_in": "Raman", "gruneisen_parameter": 0.8, "slope_cm-1_per_GPa": 4.7, "kinetic_energy_and_motion": "O 100%; stretches Ge–O symmetrically"}, {"frequency_cm-1": 772, "symmetry": "A1u", "allowed_in": "neither Raman nor infrared", "gruneisen_parameter": 0.86, "slope_cm-1_per_GPa": 5.1, "kinetic_energy_and_motion": "O 81%, Ge 19%; stretches Ge–O antisymmetrically"}, {"frequency_cm-1": 774, "symmetry": "A2u", "allowed_in": "neither Raman nor infrared", "gruneisen_parameter": 0.84, "slope_cm-1_per_GPa": 5.0, "kinetic_energy_and_motion": "O 98%; stretches Ge–O symmetrically"}, {"frequency_cm-1": 784, "symmetry": "T2u", "allowed_in": "neither Raman nor infrared", "gruneisen_parameter": 0.82, "slope_cm-1_per_GPa": 4.9, "kinetic_energy_and_motion": "O 96%; stretches Ge–O symmetrically"}, {"frequency_cm-1": 787, "symmetry": "Eu", "allowed_in": "neither Raman nor infrared", "gruneisen_parameter": 0.79, "slope_cm-1_per_GPa": 4.8, "kinetic_energy_and_motion": "O 95%; stretches Ge–O symmetrically"}, {"frequency_cm-1": 789, "symmetry": "T1g", "allowed_in": "neither Raman nor infrared", "gruneisen_parameter": 0.79, "slope_cm-1_per_GPa": 4.8, "kinetic_energy_and_motion": "O 96%; stretches Ge–O"}, {"frequency_cm-1": 801, "symmetry": "A1g", "allowed_in": "Raman", "gruneisen_parameter": 0.78, "slope_cm-1_per_GPa": 4.8, "kinetic_energy_and_motion": "O 100%; stretches Ge–O symmetrically"}, {"frequency_cm-1": 812, "symmetry": "A2g", "allowed_in": "neither Raman nor infrared", "gruneisen_parameter": 0.78, "slope_cm-1_per_GPa": 4.8, "kinetic_energy_and_motion": "O 86%; stretches Ge–O antisymmetrically"}, {"frequency_cm-1": 826, "symmetry": "T2g", "allowed_in": "Raman", "gruneisen_parameter": 0.76, "slope_cm-1_per_GPa": 4.8, "kinetic_energy_and_motion": "O 85%; stretches Ge–O antisymmetrically"}], "bulk_modulus_GPa": 131}, "ground_state": {"method": "r²SCAN", "program": "dft", "energy_above_hull_meV_per_atom": 0, "magnetic_order": "none"}, "notes_on_the_results": {"notes": ["A separate calculation of its harmonic spectrum, by frozen waves, found no imaginary mode at its own wavevectors."]}, "run_times": {"this_property": ["r²SCAN relaxation in a fixed cell, 3 runs (80 atoms, 4×4×4 k-mesh): from 49 s (3 steps) to 77 s (4 steps) on 16 vCPUs (AMD EPYC), summing to 3.2 min.", "r²SCAN DFPT Γ-point phonons with their ground state, 3 runs (80 atoms, 3×3×3 k-mesh): 4.0 to 7.5 min each on 16 vCPUs, summing to 19 min.", "Together these used 5.9 vCPU-hours."]}}